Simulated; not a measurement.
{"film": "amorphous InGaZnO₄", "defect": "an oxygen vacancy", "method": "Plane-wave PAW DFT in VASP 6.6.1, with the potentials In_d, Ga_d_GW, Zn, O and H, at 450 eV, in a periodic amorphous cell of about 72 metal atoms, made self-consistent at the one k-point (¼, ¼, ¼). Each run begins with a rough one in PBEsol, which in a charged cell gives a BRMIX warning, as it starts from neutral atoms. Every run is a single point at a structure that r²SCAN relaxed in our DFT code, in a cell that a learned potential had quenched. A defect's structure is a minimum from a search about one site. It needn't be the lowest there, nor its charge the stable one. The cell has one defect for about 100 O, and a uniform background cancels any charge. Its O are matched to the perfect film's by the least movement, which also names any vacant site, and a distance from the defect is from the nearest of that site and its H. r²SCAN and LAK are meta-GGAs, and HSE06 is a screened hybrid. A shift is a core electron's binding energy, as XPS sees it, less its element's mean in the perfect cell. An initial-state shift has no hole, and is that of the depth of r²SCAN's 1s level, for the metals too. A shift with the hole comes from the cost in total energy of taking an electron from one atom's O 1s, In 3d, Ga 2p or Zn 2p shell and out of the cell, while the valence electrons relax, without spin, and the atoms and the other core electrons are held. That cost less the 1s level's depth is set against its mean over eight O, or two atoms of that metal, drawn at random from the perfect cell, and the difference is added to the initial-state shift. A defect's cell is aligned with the perfect one on the levels of the half of the atoms that lie furthest from the defect. The atoms described are any hydroxyl's O, the nearest metal to any H on metal and, where electrons are trapped, the nearby metal or pair of metals whose spheres gain most s electrons in r²SCAN. Beside an H, those must also match the metals that hold the electrons in our DFT code. If that leaves no O or no metal, the most changed one is added, which is that within 4 Å whose 1s level the defect moves most, up or down. In, Ga and Zn count as bonded to O within 2.65, 2.35 and 2.5 Å, and to H within 2.45, 2.2 and 2.25, and H to O within 1.3.", "film's_making": "The film is modelled by 8 cubic, periodic and stoichiometric cells of 168 atoms, with no surface and no hydrogen of their own. A learned potential cooled each from a melt, at 10 K/ps from 1,900 to 700 K, at no pressure. r²SCAN relaxed the cells to zero pressure, though a cube keeps a shear stress of about 1 GPa, and aged them: it put a vacancy (neutral, and +2) or a proton at each O, or a hydride beside each metal atom, relaxed, undid that and relaxed again, and kept any form that was over 0.04 eV lower with no O–O or metal–metal bond. A wider search can still find lower ones. A sputtered or ALD film isn't made so, and its structure may differ.", "known_errors": "An initial-state shift can have the wrong sign beside a defect: in our first 450 or so defects, r²SCAN's hole added 0.4 to 1.0 eV at a hydroxyl, and took 0.3 to 1.0 eV from a metal with trapped electrons, 0.2 ± 0.1 from a hydride's metal and 0.1 ± 0.2 from an O beside a vacancy. Beside a charged defect that was alone, with no free carriers, the shifts would be roughly 0.2 eV higher for each positive charge and lower for each negative one, which can be 100% of them, and that isn't added. The few drawn atoms leave the zero of the shifts with a hole unsure by about 0.04 eV, or 8% of a shift of 0.5 eV. In five defects' cells, a cutoff of 600 eV or four k-points moved r²SCAN's shifts by at most 0.01 eV, or 2% of their mean size. Between gases, such shifts were within about 5% of those of PySCF with all electrons, though each metal had only two or three gases. No larger cell was tried, and no second code has repeated a film.", "lab_check": "Against hydroxyls' measured O 1s shifts in eight crystalline hydroxides and oxyhydroxides, r²SCAN's were 14% (0.16 eV) off on average, mostly too small, which passes our bar of 25%. LAK's and HSE06's were 12% off. In amorphous InGaZnO₄, ZnGa₂O₄ and ZnAl₂O₄, seven separations of O 1s from a metal's line, less the same in that metal's own oxide, were 92% (0.23 eV) off in r²SCAN, which misses that bar, though the sources themselves scatter by 0.1 to 0.3 eV. The shifts of metal–metal bonds in GaSe and InSe had the right sign and were 33% too small, but are too few for a test. No shift at a vacancy or a hydride was checked.", "series": "XPS shifts: oxygen vacancies in amorphous InGaZnO₄", "cell": {"name": "cell 5, site 159", "atoms_with_no_defect": "In24 Ga24 Zn24 O96", "side_Å": 12.84, "film's_density_g/cm³": 5.84}, "charge": "0", "metals_about_the_vacant_site_in_the_perfect_film": "Ga2Zn", "atoms_within_4_Å_of_the_defect_or_described_below,_by_their_numbers_in_this_cell,_xyz_in_Å": "the vacant site: 0.00 0.00 0.00; Ga 46: 0.53 -0.88 1.27; Zn 48: -1.62 0.08 -0.28; Ga 38: 1.14 0.91 -0.87; O 111: 1.93 -1.06 -0.39; O 100: 0.27 2.79 -0.55; O 130: -2.27 1.74 0.58; O 151: -0.58 -0.67 2.80; O 97: 2.14 -0.17 2.04; O 158: -2.44 -1.70 0.16; Zn 55: -0.68 2.80 1.26; O 95: 2.59 1.80 0.00; O 160: 0.66 -2.76 1.42; O 101: 1.65 0.78 -2.61; In 3: 1.28 -2.72 -1.41; O 128: -2.92 0.38 -1.82; Ga 30: 2.68 1.61 1.92; O 145: -0.53 -3.63 -1.21; O 119: 1.39 3.01 2.00; In 18: -1.24 -3.66 0.77; O 157: -1.87 -1.97 -2.92", "atoms": [{"line": "O 1s of atom 100", "is": "the most changed O within 4 Å", "neighbours_(and_how_many_O_each_metal_has)": "Ga at 2.05 Å (6 O), Zn at 2.05 Å (5 O), Ga at 2.09 Å (4 O), In at 2.15 Å (5 O)", "from_the_defect_Å": 2.85, "in_the_perfect_film": "Ga at 1.93 Å (6 O), Zn at 1.94 Å (5 O), In at 2.07 Å (5 O)", "moved_from_there_Å": 0.28, "initial-state_shift_in_r²SCAN_eV": 0.18, "of_which_the_change_from_the_perfect_film_eV": 0.79, "shift_with_the_hole_eV": {"r²SCAN": -0.21, "LAK": -0.24, "HSE06": -0.21}}, {"line": "Zn 2p of atom 48", "is": "a metal with a share of the trapped electrons", "neighbours": "O at 1.98, 2.01 and 2.04 Å; nearest metal Ga at 2.82 Å", "from_the_defect_Å": 1.65, "in_the_perfect_film": "O at 1.94, 1.96, 1.97 and 1.99 Å; nearest metal Zn at 3.03 Å", "moved_from_there_Å": 0.29, "s_electrons_gained_in_r²SCAN": 0.03, "initial-state_shift_in_r²SCAN_eV": 0.93, "of_which_the_change_from_the_perfect_film_eV": 0.88, "shift_with_the_hole_eV": {"r²SCAN": 0.15, "LAK": 0.11, "HSE06": 0.15}}], "other_atoms_within_4_Å": {"columns": "the atom (and its neighbours), its distance from the defect in Å, its initial-state shift in r²SCAN, and the change in that from the perfect film, in eV", "rows": ["Ga 46 (4 O) 1.63 0.61 0.30", "Ga 38 (4 O) 1.70 0.55 0.46", "O 111 (In2Ga2, was In2Ga) 2.24 0.52 0.35", "O 130 (InZn3) 2.92 0.13 0.08", "O 151 (Ga2Zn) 2.94 0.02 -0.11", "O 97 (In2Ga2) 2.96 0.58 0.05", "O 158 (In2GaZn) 2.98 0.18 0.01", "Zn 55 (5 O) 3.15 0.10 0.26", "O 95 (InGa3) 3.15 0.26 -0.08", "O 160 (In2Ga) 3.17 0.34 -0.23", "O 101 (InGaZn) 3.18 -0.30 -0.03", "In 3 (4 O) 3.32 0.15 0.06", "O 128 (InGaZn) 3.46 -0.11 -0.04", "Ga 30 (5 O) 3.67 0.43 0.03", "O 145 (In2Zn) 3.87 -0.29 -0.07", "O 119 (Ga2Zn2) 3.87 -0.11 0.18", "In 18 (6 O) 3.94 -0.08 -0.10", "O 157 (Ga3) 3.98 0.43 -0.02"]}, "initial-state_shifts_in_r²SCAN_of_the_cell's_95_O": {"mean_change_from_the_perfect_film_of_the_13_within_4_Å_eV": 0.07, "greatest_eV": {"here": 0.68, "at_the_same_sites_in_the_perfect_film": 0.68}, "number_over_+0.8_eV": {"here": 0, "at_the_same_sites_in_the_perfect_film": 0}}, "mean_seconds_for_one_hole_on_16_vCPUs,_with_the_last_two_starting_from_r²SCAN's_orbitals": {"the start in PBEsol": 300, "r²SCAN": 556, "LAK": 1034, "HSE06": 3694}, "run_times": ["r²SCAN ground state, with core levels and field gradients, in VASP, 2 runs (167 to 168 atoms): 502 to 866 s each on 16 vCPUs (AMD EPYC).", "single points with a core hole in r²SCAN, then LAK, then HSE06, in VASP, 2 runs (167 atoms): 3,285 to 7,885 s each on 16 vCPUs (AMD EPYC, Intel Xeon).", "LAK ground state, with core levels and field gradients, in VASP (167 atoms): 861 s on 16 vCPUs (AMD EPYC).", "HSE06 ground state, with core levels and field gradients, in VASP (167 atoms): 3,125 s on 16 vCPUs (AMD EPYC)."]}